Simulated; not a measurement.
{"reaction": "[Co(H₂O)₆]²⁺ + C₂H₄O₇P₂⁴⁻ ⇌ [Co(C₂H₄O₇P₂)(H₂O)₄]²⁻ + 2 H₂O", "what": "Binding of C₂H₄O₇P₂⁴⁻, to give Co(II) with 1 × 1-hydroxyethane-1,1-diphosphonate, at a net charge of −2", "ligand": {"name": "1-hydroxyethane-1,1-diphosphonate", "as_a_neutral_molecule": "C₂H₈O₇P₂", "SMILES_without_its_movable_protons,_and_with_its_donors_numbered": "[O-:1]P([O-:2])(=[O:3])C(C)([O-:7])P([O-:4])([O-:5])=[O:6]"}, "about": "An equilibrium in water at 25 °C and infinite dilution, of the sort that decides what wet etches, cleans and polishes dissolve and keep in solution. A complex here has one central atom, and is given in its lowest form found, with whatever number of bound waters that has. Ions and ligands are crossed to fill series, so many of these species would really precipitate, polymerise or react further, or form too slowly to be seen, and none of that is considered.", "series": ["Binding of C₂H₄O₇P₂⁴⁻, to give M(II) with 1 × 1-hydroxyethane-1,1-diphosphonate, at a net charge of −2", "Binding of L, with a charge of −4, to give Co(II) with 1 × L, at a net charge of −2", "Binding of C₂H₄O₇P₂⁴⁻, to give Co(II) with n × 1-hydroxyethane-1,1-diphosphonate, at a net charge of +2 − 4n"], "method": {"solvent": "There are two models of the water, both inside a continuum. The fuller one gives each solute 12 explicit outer waters, beyond any that are bound to its centre. The other has no outer waters. The continuum has no hydrogen bonds, and hydrates small or highly charged ions too weakly, so without outer waters a reaction that neutralises charge is often too favourable by many powers of ten.", "structures": "The learned potential OrbMol-v2, with a cheap continuum and corrections from DFT, searched the number of bound waters, the donors, the protons' places, the shape and the conformation. The lowest forms were then relaxed in B3LYP-D4 by PySCF, in C-PCM water with SMD's radii, with def2-SVP on H to F, def2-TZVP on heavier atoms (less the main groups' f functions), and diffuse functions on N, chalcogens and halogens. They were ranked by their free energy in ωB97M-V, the main method, less 8 kJ/mol for each bound water, which is our estimate of its gain from outer waters. The lowest was given outer waters, as were any close second and any likely form with one or two more bound waters, which may last only among outer ones. The lowest of those was then taken, by that method and the potential's vibrations, or by DFT's own where those were in doubt. It's used in every method. The model with no outer waters uses the form from which that cluster was begun, which needn't be its own lowest. Except under its clusters, a species is described below as it is with no outer waters.", "outer_waters": "The learned potential searched about 250 arrangements of the outer waters on that form, and B3LYP-D4 relaxed the whole of the likeliest cluster in which the solute keeps its protons and ligands. Its vibrations are from one-sided differences of DFT's forces, less the potential's estimate of their anharmonic error. A solute X has the chemical potential of X(H₂O)₁₂, less that of (H₂O)₁₂ at a twelfth of the liquid's concentration. One minimum so stands for the liquid's many arrangements. Bound waters may come off as it relaxes, which leaves more than 12 outer ones, and those further ones are subtracted at water's own chemical potential. The solute's conformation isn't searched again among the waters, so it may keep an inner hydrogen bond that they would really open. A free ligand, or an ion with only water's ligands, usually has the mean of two or three independent searches. Any CCSD(T) value with outer waters is ωB97M-V's, plus what CCSD(T) changes in the reaction without them, in which each proton is for this counted as H₃O⁺ less H₂O. There is none if a species has another form among the waters.", "free_energies": "All methods share the terms for nuclear motion: a rigid rotor with B3LYP-D4's unscaled harmonic vibrations, from differences of its forces, with Grimme's free-rotor entropy for modes under about 100 cm⁻¹. Small imaginary wavenumbers, which waters' nearly free turns often give, count as real. The terms include the spin's multiplicity and the symmetry number, which for a complex and its clusters is that of its donors on the nearest ideal polyhedron, halved if it's chiral and its ligand isn't. A linear complex has the whole molecule's, if that is larger. Other forms, conformers and orbital degeneracy aren't counted. Solutes are at 1 mol/L, and water is the pure liquid.", "stand_ins": "So it searched again, with a closed-shell element standing in for the centre, for the forms and outer waters of [Co(C₂H₄O₇P₂)(H₂O)₄]²⁻. DFT relaxed both results with the real element, and the second was taken if it was clearly lower or a new form.", "energies": "Final energies are single points by PySCF, in the def2-TZVPD basis with density fitting, in SMD's continuum of water at 25 °C, with SMD18's radii for Br and I and at least 2 Å for each metal. Elements past Kr have def2's scalar-relativistic core potentials, and there is no other relativity, no spin–orbit coupling and no counterpoise correction. The second continuum is C-PCM, with 1.2 times the van der Waals radii (1.32 Å for H, and at least 2.4 Å for metals) and no surface tensions. The values in a vacuum are on the same structures. There most ions with two or more negative charges don't bind their last electrons, which only the basis holds in. Open shells are unrestricted. Several fillings of the centre's open shell were tried where its levels lie close.", "water": "With outer waters, a water molecule's chemical potential is the step from (H₂O)₁₂ to (H₂O)₁₃, by the means of about 16 searches of each. Without them, it's that of one molecule in the continuum, at 55.34 mol/L.", "properties": "Charges, spins and Wiberg's bond orders are of ωB97M-V's orbitals in SMD, in intrinsic atomic orbitals that are built on the free atoms' Hartree–Fock orbitals. The frontier levels are that calculation's too, where the lowest empty one is often a diffuse state, and the dipole is about the centre of mass.", "tests": "Of 464 species that were searched again with twice the starts, 13 came out over 14 kJ/mol lower with outer waters, which is 2.5 powers of ten in a constant, and 13 as much higher. The largest fall was 25 kJ/mol. Of 925 searches of outer waters on ions that had several, 1 ended over 25 kJ/mol above their middle one, or the lower of two. Such a stray is left out, but wouldn't be noticed in a complex with a ligand, which nearly always has only one. In 189 reactions with no outer waters, ωB97M-V/def2-QZVPPD was 2.9 kJ/mol from the main method on average (4.2% of their free energies' mean size). In 189 reactions with no outer waters, ωB97M-V by Psi4 was 0.9 kJ/mol from the main method on average (1.3% of their free energies' mean size).", "runs": "The runs below include those on rival forms, whose warnings needn't apply to the forms that are used."}, "results": [{"model": "with 12 outer waters", "equation": "[Co(H₂O)₆]²⁺ + C₂H₄O₇P₂⁴⁻ ⇌ [Co(C₂H₄O₇P₂)(H₂O)₄]²⁻ + 2 H₂O", "known_error": "Against 553 binding constants that were measured, or follow from measured constants, ωB97M-V's values with 12 outer waters were 2.5 powers of ten off on average (50% of their mean size), with a mean error of +1.8. The other methods' average misses were: PBE0-D3(BJ) 3.3, r²SCAN-D4 2.9, CCSD(T) 2.5 (on 131). Between like-charged cases that differ only in the ion or the ligand, the 2741 changes were off by 67% of their measured mean size, and 92% of the 1754 of a power of ten or more had the right sign. Within one oxidation state, the 2708 changes were off by 67% of their measured mean size, and 92% of the 1736 of a power of ten or more had the right sign. The check of ωB97M-V, whose marks were 2 powers of ten, 50% and 85%, was missed. For the 172 with a ligand that we class, like this one, as binding by two donors, the mean error was +2.3, with a standard deviation of 1.8. For the 20 with this case's charges, the mean error was +9.3, with a standard deviation of 4.6. For the 52 with this ion, the mean error was +2.8, with a standard deviation of 2.4. For the 5 with this ligand, the mean error was +2.5, with a standard deviation of 1.8.", "scatter": "Independent searches of one solute's outer waters scatter by about 6 kJ/mol, which here is a standard deviation of about 1.3 in the value.", "log₁₀ K of binding": {"ωB97M-V": 16.0, "PBE0-D3(BJ)": 17.2, "r²SCAN-D4": 16.7}, "agreement": "The 3 methods agree in sign, and span 1.2, or 7% of ωB97M-V's value. They share the structures and the model of the water, whose errors aren't in that spread."}, {"model": "with no outer waters", "equation": "[Co(H₂O)₆]²⁺ + C₂H₄O₇P₂⁴⁻ ⇌ [Co(C₂H₄O₇P₂)(H₂O)₄]²⁻ + 2 H₂O", "known_error": "Against 553 binding constants that were measured, or follow from measured constants, ωB97M-V's values with no outer waters were 9.3 powers of ten off on average (185% of their mean size), with a mean error of +9.3. The other methods' average misses were: PBE0-D3(BJ) 10.0, r²SCAN-D4 10.1, LC-ωPBE-D3(BJ) 10.4, CCSD(T) 9.1 (on 188). Between like-charged cases that differ only in the ion or the ligand, the 2741 changes were off by 121% of their measured mean size, and 93% of the 1754 of a power of ten or more had the right sign. Within one oxidation state, the 2708 changes were off by 120% of their measured mean size, and 93% of the 1736 of a power of ten or more had the right sign. The check of ωB97M-V, whose marks were 2 powers of ten, 50% and 85%, was missed. For the 172 with a ligand that we class, like this one, as binding by two donors, the mean error was +9.8, with a standard deviation of 4.6. For the 20 with this case's charges, the mean error was +22.1, with a standard deviation of 4.2. For the 52 with this ion, the mean error was +7.8, with a standard deviation of 5.1. For the 5 with this ligand, the mean error was +17.5, with a standard deviation of 4.3.", "log₁₀ K of binding": {"ωB97M-V": 28.4, "PBE0-D3(BJ)": 30.1, "r²SCAN-D4": 30.4, "LC-ωPBE-D3(BJ)": 29.7}, "agreement": "The 4 methods agree in sign, and span 2.0, or 7% of ωB97M-V's value. They share the structures and the model of the water, whose errors aren't in that spread.", "in_another_continuum": {"ωB97M-V in C-PCM": 43.0}}], "free_energy's_parts_kJ_per_mol": {"ωB97M-V energy in a vacuum": -3070.2, "ωB97M-V SMD solvation": 2906.2, "B3LYP-D4 nuclear motion, with spin and symmetry": 2.0, "total with no outer waters": -162.0, "ωB97M-V change to the model with outer waters": 70.5, "total with 12 outer waters": -91.6}, "species": [{"species": "[Co(H₂O)₆]²⁺", "spin": "quartet", "spins_tried": ["quartet"], "ωB97M-V_⟨S²⟩": 3.754, "coordination_number": 6, "shape": "octahedral", "bonds_to_the_centre": [{"donor": "H₂O", "B3LYP-D4_lengths_Å": [2.112, 2.113, 2.113, 2.126, 2.126, 2.126], "ωB97M-V_bond_orders": [0.16, 0.16, 0.16, 0.16, 0.16, 0.16]}], "ωB97M-V_charges_e": {"Co": 1.44, "H₂O, on average": 0.09}, "ωB97M-V_spin_on_the_centre": 2.8, "most_positive_proton": {"on": "O", "ωB97M-V_charge_e": 0.436, "B3LYP-D4_bond_length_Å": 0.971}, "ωB97M-V_levels_eV": {"highest filled": -10.672, "lowest empty": 0.311}, "ωB97M-V_dipole_D": 8.37, "ωB97M-V_SMD_solvation_energy_kJ_per_mol": -928.8, "B3LYP-D4_zero_point_energy_kJ_per_mol": 384.8, "B3LYP-D4_symmetric_stretch_of_the_bonds_to_the_centre_cm⁻¹": 346, "symmetry_number": 24, "searched": {"relaxations by the learned potential": 396, "constitutions ranked by DFT": 13, "forms that DFT began to relax": 12}, "other_forms": [{"form": "[Co(H₂O)₅]²⁺", "spin": "quartet", "shape": "trigonal bipyramidal", "donors": {"H₂O": 5}, "free_energy_above_it_with_no_outer_waters_kJ_per_mol": {"ωB97M-V": 27.5, "PBE0-D3(BJ)": 23.6, "r²SCAN-D4": 29.8, "LC-ωPBE-D3(BJ)": 21.7}}], "its_clusters_with_outer_waters": [{"hydrogen_bonds_given_to_the_outer_waters": 12, "hydrogen_bonds_taken_from_them": 6, "ωB97M-V_charge_on_them_e": 0.52, "B3LYP-D4_bonds_to_the_centre_Å": {"H₂O": [2.138, 2.142, 2.143, 2.153, 2.156, 2.156]}, "ωB97M-V_chemical_potential_less_that_with_no_outer_waters_kJ_per_mol": -12.3}, {"hydrogen_bonds_given_to_the_outer_waters": 12, "hydrogen_bonds_taken_from_them": 3, "ωB97M-V_charge_on_them_e": 0.63, "B3LYP-D4_bonds_to_the_centre_Å": {"H₂O": [2.072, 2.134, 2.137, 2.148, 2.15, 2.172]}, "ωB97M-V_chemical_potential_less_that_with_no_outer_waters_kJ_per_mol": -23.4}, {"hydrogen_bonds_given_to_the_outer_waters": 12, "hydrogen_bonds_taken_from_them": 4, "ωB97M-V_charge_on_them_e": 0.59, "B3LYP-D4_bonds_to_the_centre_Å": {"H₂O": [2.073, 2.13, 2.151, 2.156, 2.162, 2.167]}, "ωB97M-V_chemical_potential_less_that_with_no_outer_waters_kJ_per_mol": -14.9}]}, {"species": "C₂H₄O₇P₂⁴⁻", "spin": "singlet", "the_ligands'_movable_protons_are_on": {"alcohol O": 1}, "most_positive_proton": {"on": "O", "ωB97M-V_charge_e": 0.375, "B3LYP-D4_bond_length_Å": 0.977}, "ωB97M-V_most_negative_donor's_charge_e": -1.23, "ωB97M-V_levels_eV": {"highest filled": -8.536, "lowest empty": 1.24}, "ωB97M-V_dipole_D": 9.44, "ωB97M-V_SMD_solvation_energy_kJ_per_mol": -3119.6, "B3LYP-D4_zero_point_energy_kJ_per_mol": 216.3, "symmetry_number": 1, "searched": {"relaxations by the learned potential": 264, "constitutions ranked by DFT": 2, "forms that DFT began to relax": 5}, "its_clusters_with_outer_waters": [{"hydrogen_bonds_given_to_the_outer_waters": 0, "hydrogen_bonds_taken_from_them": 15, "ωB97M-V_charge_on_them_e": -1.2, "ωB97M-V_chemical_potential_less_that_with_no_outer_waters_kJ_per_mol": -110.8}, {"hydrogen_bonds_given_to_the_outer_waters": 0, "hydrogen_bonds_taken_from_them": 14, "ωB97M-V_charge_on_them_e": -1.15, "ωB97M-V_chemical_potential_less_that_with_no_outer_waters_kJ_per_mol": -105.7}, {"hydrogen_bonds_given_to_the_outer_waters": 0, "hydrogen_bonds_taken_from_them": 15, "ωB97M-V_charge_on_them_e": -1.21, "ωB97M-V_chemical_potential_less_that_with_no_outer_waters_kJ_per_mol": -111.9}]}, {"species": "[Co(C₂H₄O₇P₂)(H₂O)₄]²⁻", "spin": "quartet", "spins_tried": ["quartet"], "ωB97M-V_⟨S²⟩": 3.755, "coordination_number": 6, "shape": "octahedral", "opposite_each_other": ["H₂O and H₂O", "H₂O and phosphoryl O of C₂H₄O₇P₂", "H₂O and phosphoryl O of C₂H₄O₇P₂"], "bonds_to_the_centre": [{"donor": "phosphoryl O of C₂H₄O₇P₂", "B3LYP-D4_lengths_Å": [2.049, 2.057], "ωB97M-V_bond_orders": [0.22, 0.21]}, {"donor": "H₂O", "B3LYP-D4_lengths_Å": [2.164, 2.167, 2.17, 2.19], "ωB97M-V_bond_orders": [0.14, 0.15, 0.15, 0.13]}], "ωB97M-V_charges_e": {"Co": 1.4, "C₂H₄O₇P₂": -3.47, "H₂O, on average": 0.02}, "ωB97M-V_spin_on_the_centre": 2.79, "the_ligands'_movable_protons_are_on": {"alcohol O": 1}, "most_positive_proton": {"on": "O", "ωB97M-V_charge_e": 0.429, "B3LYP-D4_bond_length_Å": 0.971}, "ωB97M-V_levels_eV": {"highest filled": -8.735, "lowest empty": 0.691}, "ωB97M-V_dipole_D": 29.37, "ωB97M-V_SMD_solvation_energy_kJ_per_mol": -1080.6, "B3LYP-D4_zero_point_energy_kJ_per_mol": 481.5, "symmetry_number": 2, "searched": {"relaxations by the learned potential": 2156, "constitutions ranked by DFT": 197, "forms that DFT began to relax": 49}, "other_forms": [{"form": "[Co(C₂H₄O₇P₂)(H₂O)₃]²⁻", "spin": "quartet", "shape": "trigonal bipyramidal", "donors": {"phosphoryl O of C₂H₄O₇P₂": 2, "H₂O": 3}, "the_ligands'_movable_protons_are_on": {"alcohol O": 1}, "free_energy_above_it_with_no_outer_waters_kJ_per_mol": {"ωB97M-V": 13.5, "PBE0-D3(BJ)": 8.5, "r²SCAN-D4": 12.4, "LC-ωPBE-D3(BJ)": 7.1}}, {"form": "[Co(C₂H₅O₇P₂)(OH)(H₂O)]²⁻", "spin": "quartet", "shape": "tetrahedral", "donors": {"phosphoryl O of C₂H₅O₇P₂": 2, "OH": 1, "H₂O": 1}, "the_ligands'_movable_protons_are_on": {"alcohol O": 1, "phosphoryl O": 1}, "free_energy_above_it_with_no_outer_waters_kJ_per_mol": {"ωB97M-V": 11.0, "PBE0-D3(BJ)": 0.3, "r²SCAN-D4": 10.2, "LC-ωPBE-D3(BJ)": -3.9}}], "B3LYP-D4_harmonic_wavenumbers_cm⁻¹": "32 53 67 78 112 119 126 132 144 159 161 181 193 204 209 233 237 247 258 263 270 272 292 297 305 317 337 342 388 410 416 435 439 450 475 485 501 512 521 549 552 568 589 594 630 787 895 921 962 993 1002 1016 1031 1072 1083 1097 1109 1130 1341 1377 1434 1444 1575 1585 1590 1597 2784 2855 3030 3108 3137 3592 3752 3755 3810 3813 3829 3831", "B3LYP-D4_atoms_Å": "Co 0.000 0.000 0.000; O 1.985 -0.177 -0.478; P 3.020 -0.475 0.642; O 2.491 -1.568 1.587; O 4.390 -0.788 0.065; C 3.189 1.093 1.644; C 3.929 0.798 2.948; O 3.999 2.023 0.878; P 1.545 1.953 1.935; O 0.419 0.900 1.801; O 1.549 2.605 3.303; O 1.483 2.963 0.767; H 4.885 0.289 2.745; H 3.331 0.153 3.605; H 4.142 1.735 3.484; O -2.135 0.160 0.460; O -0.019 1.899 -1.043; O -0.618 -0.912 -1.862; O 0.026 -1.944 0.963; H 3.361 2.615 0.433; H -2.698 -0.518 0.055; H -2.303 0.091 1.414; H -0.892 2.319 -1.031; H 0.556 2.431 -0.397; H -1.497 -1.326 -1.864; H -0.629 -0.287 -2.605; H -0.534 -1.960 1.754; H 0.986 -1.896 1.300", "its_clusters_with_outer_waters": [{"hydrogen_bonds_given_to_the_outer_waters": 4, "hydrogen_bonds_taken_from_them": 14, "ωB97M-V_charge_on_them_e": -0.67, "B3LYP-D4_bonds_to_the_centre_Å": {"phosphoryl O of C₂H₄O₇P₂": [2.038, 2.089], "H₂O": [2.144, 2.185, 2.191, 2.192]}, "ωB97M-V_chemical_potential_less_that_with_no_outer_waters_kJ_per_mol": -74.0}], "the_first_cluster's_B3LYP-D4_atoms_Å": "Co 0.000 0.000 0.000; O 2.073 -0.066 -0.243; P 2.990 -0.455 0.955; O 2.495 -1.728 1.634; O 4.444 -0.549 0.485; C 2.896 0.957 2.159; C 3.852 0.722 3.330; O 3.315 2.149 1.456; P 1.130 1.248 2.731; O 0.214 0.242 2.012; O 1.022 1.041 4.239; O 0.848 2.682 2.262; H 4.886 0.668 2.958; H 3.621 -0.214 3.854; H 3.782 1.550 4.050; O -2.162 -0.218 0.286; O -0.163 2.169 -0.206; O -0.311 -0.193 -2.112; O 0.152 -2.150 0.394; H 2.558 2.769 1.493; H -2.606 -0.825 -0.326; H -2.302 -0.581 1.199; H -1.118 2.410 -0.101; H 0.259 2.511 0.626; H 0.318 -0.878 -2.426; H 0.017 0.648 -2.521; H -0.538 -2.433 1.013; H 1.001 -2.150 0.919; O -1.946 -1.029 2.866; H -1.055 -0.632 2.676; H -2.270 -0.463 3.590; O -1.795 3.192 2.949; H -1.901 2.496 3.635; H -0.844 3.109 2.695; O 3.223 1.291 -2.301; H 2.810 0.775 -1.565; H 4.018 1.668 -1.872; O 0.701 2.272 -2.830; H 1.659 2.057 -2.735; H 0.424 2.474 -1.909; O -1.689 1.086 4.841; H -1.821 1.329 5.770; H -0.709 1.023 4.722; O 1.008 3.298 5.767; H 1.032 2.485 5.203; H 0.320 3.847 5.362; O 6.248 -1.930 1.944; H 6.359 -2.768 1.472; H 5.570 -1.434 1.414; O 1.972 -1.910 -2.304; H 2.074 -1.323 -1.517; H 1.671 -2.756 -1.938; O -2.796 2.527 0.461; H -2.534 2.741 1.391; H -2.806 1.548 0.426; O 5.364 1.841 -0.471; H 5.174 0.906 -0.210; H 4.769 2.306 0.148; O 4.869 -1.999 -1.823; H 3.959 -2.071 -2.169; H 4.748 -1.482 -0.990; O 1.480 -1.838 4.226; H 1.857 -1.829 3.315; H 1.278 -0.895 4.391"}], "run_times": ["a search by a learned potential (OrbMol-v2, with a cheap continuum), with single points by B3LYP-D4 in C-PCM water in PySCF, 3 runs (3 to 22 atoms): 18 to 286 s each on 8 vCPUs (AMD EPYC).", "relaxation of the likeliest forms by B3LYP-D4 in C-PCM water, in PySCF, 3 runs (15 to 22 atoms): 344 to 1,046 s each on 8 vCPUs (AMD EPYC, Intel Xeon).", "a search by a learned potential (OrbMol-v2, with a cheap continuum), with single points and forces by B3LYP-D4 in C-PCM water in PySCF (22 atoms): 264 s on 8 vCPUs (AMD EPYC).", "relaxation of the likeliest forms by B3LYP-D4 in C-PCM water, in PySCF (3 atoms): 17 s on 4 vCPUs (AMD EPYC).", "vibrations by B3LYP-D4 in C-PCM water, in PySCF (3 atoms): 5 s on 4 vCPUs (AMD EPYC).", "def2-TZVPD single points in PySCF, in four functionals in SMD water, and in ωB97M-V also in C-PCM and a vacuum, 7 runs (3 to 19 atoms): 11 to 529 s each on 4 vCPUs (AMD EPYC).", "vibrations by B3LYP-D4 in C-PCM water, in PySCF, 4 runs (15 to 22 atoms): 218 to 1,396 s each on 16 vCPUs (AMD EPYC, Intel Xeon).", "a search of outer waters by a learned potential (OrbMol-v2, with a cheap continuum), 7 runs (51 to 64 atoms): 739 to 1,538 s each on 32 vCPUs (AMD EPYC, Intel Xeon).", "relaxation with outer waters by B3LYP-D4 in C-PCM water, in PySCF, 6 runs (51 to 55 atoms): 835 to 1,806 s each on 16 vCPUs (AMD EPYC, Intel Xeon).", "vibrations with outer waters by B3LYP-D4 in C-PCM water, in PySCF, 22 runs (51 to 64 atoms): 1,474 to 3,638 s each on 32 vCPUs (AMD EPYC, Intel Xeon).", "def2-TZVPD single points in PySCF, in three functionals in SMD water, 3 runs (55 atoms): 1,372 to 1,709 s each on 16 vCPUs (AMD EPYC).", "a search by a learned potential (OrbMol-v2, with a cheap continuum), with single points by B3LYP-D4 in C-PCM water in PySCF, 3 runs (15 to 28 atoms): 89 to 1,130 s each on 16 vCPUs (AMD EPYC, Intel Xeon).", "def2-TZVPD single points in PySCF, in three functionals in SMD water, 3 runs (51 atoms): 578 to 748 s each on 32 vCPUs (AMD EPYC, Intel Xeon).", "relaxation of the likeliest forms by B3LYP-D4 in C-PCM water, in PySCF, 7 runs (22 to 31 atoms): 553 to 5,961 s each on 16 vCPUs (AMD EPYC, Intel Xeon).", "a search by a learned potential (OrbMol-v2, with a cheap continuum), with single points and forces by B3LYP-D4 in C-PCM water in PySCF, 2 runs (28 to 31 atoms): 1,989 to 2,931 s each on 16 vCPUs (AMD EPYC).", "a search by a learned potential (OrbMol-v2, with a cheap continuum and a closed-shell stand-in for the centre), with single points by B3LYP-D4 in C-PCM water in PySCF (25 atoms): 1,455 s on 16 vCPUs (AMD EPYC).", "a search by a learned potential (OrbMol-v2, with a cheap continuum and a closed-shell stand-in for the centre), with single points and forces by B3LYP-D4 in C-PCM water in PySCF, 2 runs (25 to 31 atoms): 2,243 to 2,387 s each on 16 vCPUs (AMD EPYC).", "def2-TZVPD single points in PySCF, in four functionals in SMD water, and in ωB97M-V also in C-PCM and a vacuum, 15 runs (22 to 28 atoms): 967 to 2,004 s each on 8 vCPUs (AMD EPYC, Intel Xeon).", "vibrations by B3LYP-D4 in C-PCM water, in PySCF, 2 runs (25 to 28 atoms): 1,036 to 1,142 s each on 32 vCPUs (AMD EPYC).", "relaxation with outer waters by B3LYP-D4 in C-PCM water, in PySCF, 2 runs (64 atoms): 2,807 to 4,269 s each on 32 vCPUs (AMD EPYC).", "a search of outer waters by a learned potential (OrbMol-v2, with a cheap continuum), with a closed-shell stand-in for the centre (64 atoms): 2,116 s on 32 vCPUs (AMD EPYC).", "def2-TZVPD single points in PySCF, in three functionals in SMD water (64 atoms): 1,366 s on 60 vCPUs (Intel Xeon)."]}